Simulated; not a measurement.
{"series": "Capture at the (-1/-2) level of defects on a site of In in zinc-blende InP", "what_changes": "the atom that is put in", "about": "These values are gathered from the members' own records, and the series may have further members that aren't given here. A pair of members is compared in the methods that have both. The methods disagree on it if two put it in opposite orders, each by more than any stated margin, and it's otherwise too close to tell if one is within that margin. Signs are counted likewise. A percentage is null where the mean size is within the margin. Agreement between methods doesn't show that they're right.", "quantities": [{"quantity": "the level above the valence band, in eV", "methods_and_checks": ["DFT, in supercells of 120 to 224 sites, with the screened hybrid HSE06, r²SCAN with 1/ε∞ of exact exchange (DD-r²SCAN), the middle-range hybrid HISS and plain r²SCAN. Each has its own band edges and its own curves, along the line between the two charges' minima. A small v is a vacancy. HSE06's levels passed their lab check, missing 55 measured ones, mostly in Si, Ge and GaN, by 0.13 eV on average (10% of the gap), while HISS's and r²SCAN's failed it. HSE06's differences within a host missed by 0.14 eV, nearly their own mean size, its only three in oxides were about 0.4 eV too shallow, and no gate oxide or silicon nitride was checked."], "members": [{"member": "v_In", "note": "Its own record has further notes. The search for starts, in HSE06 or r²SCAN, met a state well under its own lowest v_In(-1), at this charge or another, in which the host had rearranged further or another defect had formed. That state wasn't taken as a start.", "HSE06": 0.68, "HISS": 0.96, "r²SCAN": 0.46}, {"member": "Li_In", "DD-r²SCAN": 0.36}, {"member": "Na_In", "HSE06": 0.52, "DD-r²SCAN": 0.56, "r²SCAN": 0.36}, {"member": "Cu_In", "DD-r²SCAN": 0.75, "r²SCAN": 0.54}, {"member": "Pd_In", "note": "Its own record has further notes. It's outside the gap in r²SCAN.", "HSE06": 1.24, "DD-r²SCAN": 1.3, "HISS": 1.41, "r²SCAN": 1.04}, {"member": "Ag_In", "HISS": 0.76}, {"member": "Au_In", "HSE06": 0.84, "DD-r²SCAN": 0.9, "HISS": 0.98, "r²SCAN": 0.69}]}, {"quantity": "the mean of the two charges' relaxation energies, in eV", "methods_and_checks": ["DFT, in supercells of 120 to 224 sites, with the screened hybrid HSE06, r²SCAN with 1/ε∞ of exact exchange (DD-r²SCAN), the middle-range hybrid HISS and plain r²SCAN. Each has its own band edges and its own curves, along the line between the two charges' minima. A small v is a vacancy. These missed their lab check: 20 in HSE06, mostly in GaN, were too large by 0.17 eV on average (53% of their mean), as an offset and not a factor, though changes within a host were good to 28%."], "members": [{"member": "v_In", "note": "Its own record has further notes. HSE06's, DD-r²SCAN's and r²SCAN's rest on an extended curve.", "DD-r²SCAN": 0.31, "HISS": 0.44, "r²SCAN": 0.16}, {"member": "Li_In", "note": "HSE06's, DD-r²SCAN's and HISS's rest on an extended curve.", "HISS": 0.47}, {"member": "Na_In", "note": "HSE06's, DD-r²SCAN's, HISS's and r²SCAN's rest on an extended curve.", "HSE06": 0.29, "HISS": 0.37}, {"member": "Cu_In", "HISS": 0.14, "r²SCAN": 0.09}, {"member": "Pd_In", "note": "Its own record has further notes.", "HISS": 0.18}, {"member": "Ag_In", "HISS": 0.16}, {"member": "Au_In", "HSE06": 0.14, "DD-r²SCAN": 0.14, "HISS": 0.16}]}, {"quantity": "the classical barrier to capturing an electron, in eV, where the level is in the gap and the curves give one under 2.5", "methods_and_checks": ["DFT, in supercells of 120 to 224 sites, with the screened hybrid HSE06, r²SCAN with 1/ε∞ of exact exchange (DD-r²SCAN), the middle-range hybrid HISS and plain r²SCAN. Each has its own band edges and its own curves, along the line between the two charges' minima. A small v is a vacancy. These missed their lab check: half of 16 in HSE06 were 0.12 to 2.3 eV where the measured activation energy is under 0.09, so a high one doesn't show that the real capture is slow."], "members": [{"member": "v_In", "note": "Its own record has further notes. HSE06's and HISS's rest on an extended curve.", "HSE06": 0.04, "HISS": 0.04}, {"member": "Li_In"}, {"member": "Na_In", "note": "HSE06's, DD-r²SCAN's and r²SCAN's rest on an extended curve."}, {"member": "Cu_In"}, {"member": "Pd_In", "note": "Its own record has further notes. DD-r²SCAN's and HISS's rest on an extended curve.", "HSE06": 0.0, "DD-r²SCAN": 0.0, "HISS": 0.03}, {"member": "Ag_In"}, {"member": "Au_In"}]}, {"quantity": "the classical barrier to capturing a hole, in eV, where the level is in the gap and the curves give one under 2.5", "methods_and_checks": ["DFT, in supercells of 120 to 224 sites, with the screened hybrid HSE06, r²SCAN with 1/ε∞ of exact exchange (DD-r²SCAN), the middle-range hybrid HISS and plain r²SCAN. Each has its own band edges and its own curves, along the line between the two charges' minima. A small v is a vacancy. These missed their lab check: half of 16 in HSE06 were 0.12 to 2.3 eV where the measured activation energy is under 0.09, so a high one doesn't show that the real capture is slow."], "members": [{"member": "v_In", "note": "Its own record has further notes. HSE06's is 0.1 to 0.2, by where the extension begins. HISS's and r²SCAN's rest on an extended curve."}, {"member": "Li_In", "note": "HSE06's, DD-r²SCAN's and HISS's rest on an extended curve.", "HSE06": 0.01, "HISS": 0.02}, {"member": "Na_In", "note": "HSE06's, DD-r²SCAN's, HISS's and r²SCAN's rest on an extended curve.", "HSE06": 0.07}, {"member": "Cu_In", "note": "HSE06's, DD-r²SCAN's, HISS's and r²SCAN's rest on an extended curve."}, {"member": "Pd_In", "note": "Its own record has further notes. HSE06's, DD-r²SCAN's and HISS's rest on an extended curve."}, {"member": "Ag_In", "note": "HSE06's, DD-r²SCAN's, HISS's and r²SCAN's rest on an extended curve."}, {"member": "Au_In", "note": "HSE06's, DD-r²SCAN's, HISS's and r²SCAN's rest on an extended curve."}]}]}